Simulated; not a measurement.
{"formula": "Sr2YCu2NbO8", "space_group": "P4/mmm", "property": "relaxed structure and formation energy", "method": {"name": "r²SCAN", "program": "dft", "known_error": "On oxides and halides in our tests, it missed measured formation enthalpies by 0.07 eV per atom and volumes by 1% on average. Its competing phases and elements may have used one too. Put on one zero, their energies agreed within 0.13 meV per atom in nine of ten, but about one magnetic run in fifty ended in another state."}, "notes": ["A learned potential took the relaxation's first steps, and DFT finished it. No distortion of lower symmetry was looked for, except any that an order of spins or orbitals brings, so the crystal may be unstable against one.", "The hull is built from a list of measured and predicted phases of these elements, in the same method. Most of those were relaxed by a learned potential and then loosely by DFT, which in a few left the potential's cell as it was.", "In our tests the cohesive energies of 22 transition metals missed by 0.4 eV per atom on average, and a compound carries its elements' errors in proportion.", "A label such as O1 counts that element's sites, in the structure's order.", "Our list of phases has no other structure of this formula, so none was compared.", "Its gap is called direct or indirect in the zone of the magnetic cell, which is twice as large as the crystal's primitive cell and folds its bands.", "r²SCAN can choose the wrong magnetic order, or give one to a crystal that really has none."], "caution": "Some of these results are doubtful; see the notes after them.", "structure": {"cell": {"a": 3.891, "c": 11.516}, "sites": [["Sr", "2g", 0, 0, 0.299], ["Y", "1a", 0, 0, 0], ["Cu", "2h", 0.5, 0.5, 0.1368], ["Nb", "1d", 0.5, 0.5, 0.5], ["O", "2e", 0, 0.5, 0.5], ["O", "2h", 0.5, 0.5, 0.3295], ["O", "4i", 0, 0.5, 0.1249]], "relaxed_in": "r²SCAN", "before_relaxation": {"source": "a calculated one from the Open Quantum Materials Database", "space_group": "P4/mmm", "cell": {"a": 3.899, "c": 11.493}, "sites": [["Sr", "2g", 0, 0, 0.2977], ["Y", "1a", 0, 0, 0], ["Cu", "2h", 0.5, 0.5, 0.1367], ["Nb", "1d", 0.5, 0.5, 0.5], ["O", "2e", 0, 0.5, 0.5], ["O", "2h", 0.5, 0.5, 0.3269], ["O", "4i", 0, 0.5, 0.1245]]}}, "values": {"formation_energy_eV_per_atom": -2.597, "energy_above_hull_meV_per_atom": 44, "cohesive_energy_eV_per_atom": 5.79, "band_gap_eV": 0.63, "gap_is_direct": false, "least_direct_gap_eV": 1.03, "density_g_per_cm3": 5.83, "volume_Å3_per_atom": 12.45, "magnetic_order": "antiferromagnetic", "kind_of_order_is_decided_in_this_method": true, "net_moment_μB_per_formula_unit": 0.0, "dimensions_of_bonding": 3, "is_polar": false, "nearest_neighbours_Å": {"Cu–O": 1.95, "Nb–O": 1.95, "Y–O": 2.42, "Sr–O": 2.77}, "neighbours": {"Sr": "12 O (4 at 2.77, 4 at 2.79 and 4 at 3.02 Å) [SrO₁₂ cuboctahedron]", "Y": "8 O at 2.42 Å [YO₈ cube]", "Cu": "5 O (4 at 1.95 and 1 at 2.22 Å) [CuO₅ square pyramid]", "Nb": "6 O (4 at 1.95 and 2 at 1.96 Å) [NbO₆ octahedron]", "O1": "2 Nb at 1.95 Å (180° apart) and 4 Sr at 3.02 Å", "O2": "1 Nb at 1.96 Å, 1 Cu at 2.22 Å (Nb–O–Cu 180°) and 4 Sr at 2.77 Å", "O3": "2 Cu at 1.95 Å (172° apart), 2 Y at 2.42 Å and 2 Sr at 2.79 Å"}, "shortest_distances_of_other_pairs_Å": {"Cu–Cu": 3.15, "Y–Cu": 3.17, "Sr–Cu": 3.33, "Sr–Y": 3.44, "Sr–Nb": 3.6, "Sr–Sr": 3.89, "Y–Y": 3.89, "Nb–Nb": 3.89}, "lowest_mixture_of_other_formulas": [{"formula": "Sr2YNbO6", "space_group": "P2_1/c", "share_of_atoms": 0.714, "formation_energy_eV_per_atom": -3.388, "structure_is_from": "the Materials Project"}, {"formula": "CuO", "space_group": "C2/c", "share_of_atoms": 0.286, "formation_energy_eV_per_atom": -0.771, "structure_is_from": "the Materials Project"}], "energy_above_that_mixture_meV_per_atom": 44}, "notes_on_the_results": {"notes": ["Through its 12 O, Sr shares faces with 5 Sr, 1 Y, 4 Cu and 4 Nb, and corners with 8 Sr and 4 Y. Through its 8 O, Y shares faces with 2 Sr, edges with 4 Y and 8 Cu, and corners with 8 Sr. Through its 5 O, Cu shares faces with 4 Sr, edges with 4 Y, and corners with 4 Cu (Cu–O–Cu 172°) and 1 Nb. Through its 6 O, Nb shares faces with 8 Sr, and corners with 2 Cu and 4 Nb (Nb–O–Nb 180°).", "The formation energy is relative to fcc Sr (ferromagnetic in r²SCAN, unlike the real metal; the moments lower that metal by about 8 meV per Sr atom), hcp Y (ferromagnetic in r²SCAN, unlike the real metal; the moments lower that metal by about 40 meV per Y atom), fcc Cu, bcc Nb and O₂ molecules.", "Without a U, the gap in r²SCAN of a compound with moments on an open d shell can be several times too narrow."]}, "run_times": {"relaxation_and_ground_state": ["r²SCAN single point, 6 runs (14 atoms): from 7 s (144 k-points, light settings) to 28 s (144 k-points, spin-polarised, light settings) on 4 vCPUs (AMD EPYC), summing to 85 s.", "r²SCAN single point, 8 runs (spin-polarised): from 7 s (28 atoms, 72 k-points, light settings) to 18 s (28 atoms, 128 k-points) on 16 vCPUs (AMD EPYC), summing to 1.7 min.", "r²SCAN relaxation (14 atoms, 256 k-points, spin-polarised, 5 steps): 17 s on 16 vCPUs (AMD EPYC).", "r²SCAN single point with band energies, 2 runs (28 atoms, 128 k-points, spin-polarised): 21 s (bands at 28 k-points) and 34 s (bands at 55 k-points) on 16 vCPUs (AMD EPYC).", "Together these used 52 vCPU-minutes."]}}